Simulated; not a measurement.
{"formula": "SrAlON", "space_group": "Pca2_1", "property": "Raman spectrum", "method": {"name": "harmonic modes at Γ, from force constants, Born charges and Raman tensors by perturbation theory in r²SCAN, with Placzek's formula for a powder's areas at 532 nm and 300 K, off resonance", "program": "The DFT code, with our own scripts for the modes, their symmetries and their areas", "known_error": "In our tests on 40 insulators, half of 110 measured Raman lines were met within 1.4%, and nine in ten within 7%; the line of largest area was the one that is measured strongest in 8 of 10 crystals (whose spectra we took from memory), and no efficiency was set against a measured one."}, "notes": ["Strongest means of largest area. Widths aren't calculated, and a narrow line may stand taller.", "Only a few kinds of bond are examined in naming a mode's motion, so it may also stretch others.", "Stability away from Γ wasn't calculated.", "The remaining notes are on the crystal's structure and ground state.", "The gap in r²SCAN is typically 20 to 30% too narrow, by our tests."], "caution": "Some of these results are doubtful; see the notes after them.", "structure": {"cell": {"a": 5.831, "b": 7.338, "c": 5.32}, "sites": [["Sr", "4a", 0.0543, 0.1718, 0], ["Al", "4a", 0.086, 0.593, 0.0047], ["O", "4a", 0.0012, 0.1638, 0.4882], ["N", "4a", 0.1367, 0.5443, 0.3428]], "relaxed_in": "r²SCAN", "starting_structure": "a calculated one from the Open Quantum Materials Database"}, "values": {"lines_allowed_by_symmetry": 45, "strongest_line_cm-1": 623, "strongest_line_percent_of_area": 23, "strongest_line_efficiency_1e-9_per_cm_per_sr": 53, "total_efficiency_1e-9_per_cm_per_sr": 230, "lines": [{"frequency_cm-1": 65, "symmetry": "B1", "area_percent_of_strongest": "<1", "kinetic_energy_and_motion": "Sr 69%"}, {"frequency_cm-1": 79, "symmetry": "A2", "area_percent_of_strongest": 2, "kinetic_energy_and_motion": "Sr 74%"}, {"frequency_cm-1": 103, "symmetry": "B2", "area_percent_of_strongest": 4, "kinetic_energy_and_motion": "Sr 96%"}, {"frequency_cm-1": 109, "symmetry": "A2", "area_percent_of_strongest": 3, "kinetic_energy_and_motion": "Sr 95%"}, {"frequency_cm-1": 110, "symmetry": "A1", "area_percent_of_strongest": 8, "kinetic_energy_and_motion": "Sr 93%"}, {"frequency_cm-1": 130, "symmetry": "B2", "area_percent_of_strongest": "<1", "kinetic_energy_and_motion": "Sr 93%"}, {"frequency_cm-1": 138, "symmetry": "A1", "area_percent_of_strongest": 14, "kinetic_energy_and_motion": "Sr 55%, Al 20%, N 17%"}, {"frequency_cm-1": 142, "symmetry": "A2", "area_percent_of_strongest": "<1", "kinetic_energy_and_motion": "Sr 94%"}, {"frequency_cm-1": 148, "symmetry": "B1", "area_percent_of_strongest": "<1", "kinetic_energy_and_motion": "Sr 95%"}, {"frequency_cm-1": 152, "symmetry": "A1", "area_percent_of_strongest": 7, "kinetic_energy_and_motion": "Sr 53%, O 26%"}, {"frequency_cm-1": 155, "symmetry": "B1", "area_percent_of_strongest": 3, "kinetic_energy_and_motion": "Sr 38%, O 28%, Al 22%"}, {"frequency_cm-1": 193, "symmetry": "A1", "area_percent_of_strongest": 72, "kinetic_energy_and_motion": "O 64%, Al 20%"}, {"frequency_cm-1": 204, "symmetry": "A2", "area_percent_of_strongest": 2, "kinetic_energy_and_motion": "O 60%, Sr 26%"}, {"frequency_cm-1": 234, "symmetry": "A2", "area_percent_of_strongest": 10, "kinetic_energy_and_motion": "O 90%"}, {"frequency_cm-1": 237, "symmetry": "B2", "area_percent_of_strongest": 8, "kinetic_energy_and_motion": "O 65%"}, {"frequency_cm-1": 240, "symmetry": "B2", "area_percent_of_strongest": 10, "kinetic_energy_and_motion": "O 37%, Sr 29%, Al 17%"}, {"frequency_cm-1": 248, "symmetry": "B1", "area_percent_of_strongest": 5, "kinetic_energy_and_motion": "O 37%, Sr 30%, N 22%"}, {"frequency_cm-1": 261, "symmetry": "A1", "area_percent_of_strongest": 58, "kinetic_energy_and_motion": "O 42%, N 23%, Sr 22%"}, {"frequency_cm-1": 290, "symmetry": "B1", "area_percent_of_strongest": 4, "kinetic_energy_and_motion": "O 93%"}, {"frequency_cm-1": 300, "symmetry": "B2", "area_percent_of_strongest": 9, "kinetic_energy_and_motion": "O 85%"}, {"frequency_cm-1": 329, "symmetry": "B1", "area_percent_of_strongest": 7, "kinetic_energy_and_motion": "O 35%, Al 34%, N 26%"}, {"frequency_cm-1": 331, "symmetry": "A1", "area_percent_of_strongest": 17, "kinetic_energy_and_motion": "Al 43%, O 27%, N 26%"}, {"frequency_cm-1": 341, "symmetry": "A2", "area_percent_of_strongest": 8, "kinetic_energy_and_motion": "Al 41%, N 27%, O 26%"}, {"frequency_cm-1": 376, "symmetry": "A1", "area_percent_of_strongest": 15, "kinetic_energy_and_motion": "Al 51%, O 34%"}, {"frequency_cm-1": 383, "symmetry": "B2", "area_percent_of_strongest": 1, "kinetic_energy_and_motion": "Al 64%, N 21%"}, {"frequency_cm-1": 404, "symmetry": "A2", "area_percent_of_strongest": "<1", "kinetic_energy_and_motion": "Al 68%, N 21%"}, {"frequency_cm-1": 409, "symmetry": "A2", "area_percent_of_strongest": 1, "kinetic_energy_and_motion": "N 40%, Al 38%, O 21%"}, {"frequency_cm-1": 438, "symmetry": "B1", "area_percent_of_strongest": 2, "kinetic_energy_and_motion": "N 48%, Al 39%"}, {"frequency_cm-1": 439, "symmetry": "A1", "area_percent_of_strongest": 7, "kinetic_energy_and_motion": "N 39%, O 30%, Al 29%"}, {"frequency_cm-1": 501, "symmetry": "A2", "area_percent_of_strongest": 12, "kinetic_energy_and_motion": "Al 70%, N 19%"}, {"frequency_cm-1": 506, "symmetry": "B2", "area_percent_of_strongest": 6, "kinetic_energy_and_motion": "Al 57%, N 30%"}, {"frequency_cm-1": 526, "symmetry": "B2", "area_percent_of_strongest": 1, "kinetic_energy_and_motion": "N 46%, O 38%"}, {"frequency_cm-1": 542, "symmetry": "B1", "area_percent_of_strongest": "<1", "kinetic_energy_and_motion": "O 59%, Al 39%; stretches Al–O"}, {"frequency_cm-1": 555, "symmetry": "B2", "area_percent_of_strongest": 1, "kinetic_energy_and_motion": "Al 67%, O 31%; stretches Al–O"}, {"frequency_cm-1": 555, "symmetry": "A2", "area_percent_of_strongest": 2, "kinetic_energy_and_motion": "O 64%, Al 36%; stretches Al–O"}, {"frequency_cm-1": 579, "symmetry": "B1", "area_percent_of_strongest": 1, "kinetic_energy_and_motion": "Al 84%"}, {"frequency_cm-1": 623, "symmetry": "A1", "area_percent_of_strongest": 100, "kinetic_energy_and_motion": "O 57%, Al 39%; stretches Al–O"}, {"frequency_cm-1": 715, "symmetry": "B1", "area_percent_of_strongest": 9, "kinetic_energy_and_motion": "N 68%, Al 32%; stretches Al–N"}, {"frequency_cm-1": 717, "symmetry": "A1", "area_percent_of_strongest": 8, "kinetic_energy_and_motion": "N 74%, Al 26%; stretches Al–N"}, {"frequency_cm-1": 733, "symmetry": "B2", "area_percent_of_strongest": 4, "kinetic_energy_and_motion": "N 78%, Al 20%; stretches Al–N"}, {"frequency_cm-1": 734, "symmetry": "A1", "area_percent_of_strongest": 4, "kinetic_energy_and_motion": "N 71%, Al 29%; stretches Al–N"}, {"frequency_cm-1": 769, "symmetry": "A2", "area_percent_of_strongest": 1, "kinetic_energy_and_motion": "N 85%; stretches Al–N"}, {"frequency_cm-1": 789, "symmetry": "B1", "area_percent_of_strongest": 3, "kinetic_energy_and_motion": "N 95%; stretches Al–N"}, {"frequency_cm-1": 790, "symmetry": "A2", "area_percent_of_strongest": 2, "kinetic_energy_and_motion": "N 87%; stretches Al–N"}, {"frequency_cm-1": 813, "symmetry": "B2", "area_percent_of_strongest": 1, "kinetic_energy_and_motion": "N 83%, Al 16%; stretches Al–N"}], "optical_modes_by_where_symmetry_allows_them": {"Raman": "12A2", "Raman and infrared": "11A1 + 11B1 + 11B2"}, "mean_electronic_permittivity": 3.86}, "ground_state": {"method": "r²SCAN", "program": "dft", "energy_above_hull_meV_per_atom": 89, "magnetic_order": "none"}, "notes_on_the_results": {"notes": ["The line at 193 cm⁻¹ is 72% as strong as the strongest, so the calculation's error could make them change places.", "In the vibration at 623 cm⁻¹, with the largest move of an atom taken as 0.1 Å, the first-order changes of length include +0.01 to +0.03 Å for Al–N (1.86 to 1.87 Å long), −0.16 Å for Al–O (1.86 Å long), 0.00 to +0.09 Å for Sr–O (2.48 to 2.74 Å long, and changing most at 2.48) and +0.03 Å for Sr–N (2.51 Å long).", "With a least direct gap of only 2.65 eV in r²SCAN, the Raman strengths are rough, and in our test a gap of 1.2 eV gave ZnO the wrong strongest line. They grow fast as a gap narrows, so any error in the gap shows in them, and a laser of 2.33 eV that is near the real gap, or above it, gives other strengths, by resonance.", "Polar modes are given at their transverse frequencies, with only the Raman area that is scattered within about 15 cm⁻¹ of those. Their longitudinal and oblique waves scatter at other frequencies, up to 851 cm⁻¹, and are left out of the lines, the total and the shares."]}, "run_times": {"this_property": ["r²SCAN DFPT Γ-point phonons, permittivity and Born charges with their ground state (16 atoms, 72 k-points, further k-points of its own for the field's response): 52 s on 16 vCPUs (Intel Xeon).", "r²SCAN DFPT Raman tensors and χ⁽²⁾ with their ground state (16 atoms, 60 k-points, further k-points of its own for the field's response): 80 s on 16 vCPUs (Intel Xeon).", "Together these used 35 vCPU-minutes."]}}